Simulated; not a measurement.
{"formula": "Cs2AlTe3O12", "space_group": "R-3m", "property": "band gap", "method": {"name": "HSE06, without phonons or spin–orbit coupling", "program": "dft", "known_error": "We have no test on such magnets, and in our tests on 44 magnetic insulators of 3d metals HSE06 missed the measured gap by 0.7 eV on average."}, "notes": ["The least direct gap is taken within one spin.", "HSE06's band edges were sought on its k-mesh, at points where the ground state's bands lie at or near their edges, and where its own levels pointed to a narrower gap. So a place that symmetry doesn't fix is usually taken from those bands, and is only rough.", "HSE06 with spin–orbit coupling isn't set up here for magnets.", "Spin–orbit coupling, which is left out, may change this gap.", "Coordinates of k are in the reciprocal axes of the conventional cell.", "The remaining notes are on the crystal's structure and ground state.", "Without a U, r²SCAN can turn an insulating oxide or halide with moments into a metal.", "r²SCAN can give a metal moments that are too large, or that the real one lacks, and can choose the wrong order."], "caution": "The crystal's structure or ground state is in some doubt; see the notes after the results.", "values": {"band_gap_eV": 0.32, "gap_type": "indirect", "valence_top_at": "near k = (0, 0.25, 1.25)", "conduction_bottom_at": "near k = (0.25, 0, 0.25)", "least_direct_gap_eV": 0.52, "least_direct_gap_at": "zone-boundary point k = (0, 0.5, 1)", "band_gap_with_spin_orbit_eV": null, "sizes_of_the_largest_moments_within_atomic_spheres_μB": {"O": 0.15}}, "structure": {"cell": {"a": 7.216, "c": 17.067}, "sites": [["Cs", "6c", 0, 0, 0.3707], ["Al", "3a", 0, 0, 0], ["Te", "9d", 0.5, 0, 0.5], ["O", "18h", 0.1266, 0.8734, 0.9389], ["O", "18h", 0.1304, 0.8696, 0.1934]], "relaxed_in": "r²SCAN", "starting_structure": "a calculated one from the Materials Project"}, "ground_state": {"method": "r²SCAN", "program": "dft", "energy_above_hull_meV_per_atom": 7, "band_gap_eV": 0.0, "band_gap_with_spin_orbit_eV": 0.0, "magnetic_order": "ferromagnetic", "kind_of_order_is_decided_in_this_method": false}, "notes_on_the_results": {"notes": ["Both edges belong to the minority spin.", "The remaining notes are on the crystal's structure and ground state.", "The magnetic order is undecided, since a rougher run with opposed spins, which are slight within the atomic spheres, ended near or below parallel spins and wasn't followed up.", "The ground state's Fermi level lies about 0.2 eV below a gap of about 1.8 eV, with 1 hole between them for every 18 atoms."]}, "run_times": {"this_property": ["HSE06 single point with band energies, 2 runs (18 atoms, 4×4×4 k-mesh, spin-polarised): 1.7 min (bands at 3 k-points) and 1.8 min (bands at 5 k-points) on 16 vCPUs (Intel Xeon)."]}}